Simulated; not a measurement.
{"step": "Ti(N(CH3)2)3(Cp)* + H* → Ti(N(CH3)2)2(Cp)* + HN(CH3)2*", "abbreviations": {"Cp": "cyclopentadienyl, C5H5"}, "face": "C54-TiSi₂(131)", "about": "Part of a network of reactions for the thermal atomic layer deposition of TiSi2 on itself. The slab was cut from the crystal at rev-vdW-DF2's lattice (a = 4.805, b = 8.267, c = 8.541 Å), and is 7.5 Å thick, with its lowest 50% of atoms held and Si and Ti outermost. In rev-vdW-DF2 its surface energy is 10% above that of the lowest face that was tried, (111), at chemical potentials midway between those of the film's equilibria with its two neighbouring solids. In rev-vdW-DF2's tests of this slab with Cl, CO and an adatom, a finer k-mesh than the energies' moved an energy of adsorption by up to 0.01 eV (0.8%), a wider cell (where the site was the same) by 0.008 eV (0.5%), and more held layers by 0.01 eV (0.7%), where the percentages are of those energies' mean size. By rev-vdW-DF2's static energies this ending would take up more Si even at the film's Si-poor limit, so a lone fragment here binds to a face that would probably be partly covered. The film is taken to be this form of the crystal, though it may grow in another, or be amorphous.", "method": "Plane-wave PAW DFT in our DFT code. rev-vdW-DF2 made the structures and vibrations, from starts that learned potentials proposed, and r²SCAN+rVV10, optB88-vdW and RPBE are single points on those structures. optB88-vdW is close kin to rev-vdW-DF2, so their agreement shows little, and RPBE has no dispersion, so it binds large fragments too weakly. A star marks what is adsorbed. Each fragment is alone in its cell on a clean face, where a film that grows is crowded and rough. Energies are electronic, with no zero-point energy unless they say so. The slab is Ti40Si80, with its lowest 60 atoms held, in a cell of 1.84 nm² by 27.5 Å, with a dipole correction. Its k-mesh is 2×2 shifted for structures and 3×3 for energies, which are extrapolated from a Gaussian smearing of 0.2 eV. Each energy had a search for lower electronic states. rev-vdW-DF2's also tested for a magnet, and the other methods have spin only where it found one. Wavenumbers are with the slab held still, so by the reduced mass the stretch of a bond to one of its atoms is too low, by up to about half where that atom is much the lighter. Reactants and products are each at their lowest found, and apart, from runs that aren't among those timed here. For a metal complex that any cycle doses, a whole silane, H2, O2, O3 and N2O, that is only among the forms in which it lands from the gas. Atoms count as bonded within 1.22 times the sum of their covalent radii plus 0.1 Å, and hollows of different stacking aren't told apart.", "search": "The learned potential PET-MAD began 18 scans and 40 guesses with the bonds half made, and refined the lowest. Another learned potential climbed from 32 copies of the lowest tops. DFT tried 1 of the lowest paths, and a lower one may exist. Moves between sites and conformers are taken to be faster than the step. One calculator jumped between all these structures, which is the likely cause of any warning on its trajectory's energy.", "known_errors": ["Against 15 barriers of small molecules on Ru, Rh, Ir and NiAl, derived from measurements (three are those of functionals that match molecular beams, one of them RPBE), the mean absolute error was 0.41 eV (46% of the mean size) in rev-vdW-DF2, 0.50 (55%) in r²SCAN+rVV10, 0.35 (39%) in optB88-vdW and 0.16 (18%) in RPBE. On average rev-vdW-DF2 put the 7 from the gas 0.56 eV (77%) too low, the 5 splittings on the surface 0.29 eV (31%) too low and the 3 recombinations 0.28 eV (22%) too high. In rev-vdW-DF2, 29 differences between them of over 0.2 eV (0.87 on average) were 58% off, and 86% had the right sign. So rev-vdW-DF2 missed our pass mark (0.2 eV and 25%, with differences under 50% off and 85% right in sign). RPBE met it. Trends between faces are barely tested. No measured case had a halogen, a precursor or a large ligand, or was on Mo or a silicide.", "In all 26 whole reactions that were checked against tabulated enthalpies (of metal halides, carbonyls and RuO₄), all four methods put the way from the gaseous precursor to the film too far uphill, by a mean 1.6 to 1.9 eV a molecule (47% to 57% of the mean size). Their spread doesn't show this error, and how it's shared among the steps is unknown.", "A random 162 steps were searched again on PET-MAD alone, about three times as hard and from another seed. In rev-vdW-DF2 its top was over 0.1 eV lower (about 14% of a typical barrier) in 24, and that much higher in 11. Only 10 of the lower ones were converged saddles that lead to the products, and those were at most 0.5 eV lower.", "As a test of the program alone, VASP made r²SCAN+rVV10 single points on the same structures for 1099 steps of smaller fragments without spin. Its barriers differed from our DFT code's by a mean 0.004 eV (0.6% of their mean size), and by at most 0.03."], "outcome": "On the lowest proposed path DFT couldn't converge this step's saddle, so the barrier is only an estimate, which may be too high or too low. The top is no stationary point: DFT relaxed it with its reacting coordinates held where PET-MAD's path was highest, and with springs on any other bond within the adsorbate that was about to part. ", "reaction_energy_eV": {"rev-vdW-DF2": -2.41, "r²SCAN+rVV10": -2.67, "optB88-vdW": -2.37, "RPBE": -2.32, "range": "0.35 eV, 14% of their mean size (0.30 eV without RPBE)", "signs": "agree"}, "in_rev-vdW-DF2": {"apart": {"Ti(N(CH3)2)3(Cp)*": "Ti to 1 Si and 1 Ti; N to 1 Ti; C to 1 Ti (×5)", "H*": "H to 2 Ti", "Ti(N(CH3)2)2(Cp)*": "Ti to 3 Si and 2 Ti; N to 1 Ti (×2); C to 1 Ti; H to 1 Ti", "HN(CH3)2*": "N to 1 Ti"}, "at_the_top": {"bonds_to_the_slab_Å": {"Ti1–Ti(s)": [3.15], "N24–Ti(s)": [2.17], "C29–Ti(s)": [2.36], "C31–Ti(s)": [2.44], "C33–Ti(s)": [2.47], "C35–Ti(s)": [2.37], "C37–Ti(s)": [2.34], "H39–Si(s)": [1.85], "H39–Ti(s)": [2.09]}, "own_bonds_Å": {"Ti1–N6": 1.94, "C2–N6": 1.46, "N6–C7": 1.45, "Ti1–N15": 2.09, "C11–N15": 1.48, "N15–C16": 1.47, "Ti1–N24": 2.08, "C20–N24": 1.48, "N24–C25": 1.48, "C29–C31": 1.41, "C31–C33": 1.42, "C33–C35": 1.41, "Ti1–C37": 2.32, "C29–C37": 1.45, "C35–C37": 1.46, "Ti1–H38": 1.99, "C37–H38": 1.18}, "bader_charge_e": -0.55, "bader_charges_e": {"Ti1": 1.75, "C2": 0.33, "N6": -1.08, "C7": 0.34, "C11": 0.28, "N15": -1.07, "C16": 0.29, "C20": 0.28, "N24": -1.18, "C25": 0.28, "C29": -0.16, "C31": -0.12, "C33": -0.13, "C35": -0.17, "C37": -0.38}, "work_function_eV": {"clean": 4.37, "with_it": 3.46}, "d_band_centre_of_the_bonded_atoms_when_clean_eV": 1.04, "largest_move_of_a_slab_atom_Å": 0.35, "wavenumbers_cm-1": "1161i 49 57 61 77 86 94 100 107 125 135 141 154 169 177 187 197 201 209 214 220 223 237 261 265 275 294 298 301 336 360 365 416 444 490 514 543 572 628 728 757 773 803 819 825 870 872 876 919 929 945 1006 1007 1028 1033 1039 1050 1051 1054 1056 1076 1079 1100 1101 1111 1118 1120 1174 1187 1189 1220 1241 1275 1348 1372 1375 1384 1392 1396 1400 1400 1408 1410 1412 1414 1425 1427 1429 1431 1437 1438 1443 1445 1457 2048 2854 2861 2869 2883 2885 2892 2895 2907 2933 2945 2949 2988 2989 2999 3002 3013 3038 3046 3120 3129 3139 3160"}}, "notes": ["Ti(N(CH3)2)3(Cp)* is taken as it lands from the gas, with no full bond from its Ti to the slab. A form with one may be much lower, and may be the one in which it lands on another face.", "Whatever has over nine atoms other than H is in a wider cell than the rest. Each energy is taken against its own cell's clean slab."], "doubts": ["Some of these results are doubtful; see the notes after them."], "notes_on_the_results": {"doubts": ["Ti(N(CH3)2)3(Cp)* has a ring that lies on the slab, and holds its Ti by only one carbon, so it's well on the way to splitting."]}, "run_times": ["a search for a fragment's poses with the learned potential PET-MAD (158 atoms): 2,638 s on 16 vCPUs (Intel Xeon).", "a search for a step's saddles with the learned potential PET-MAD (159 atoms): 5,275 s on 16 vCPUs (Intel Xeon).", "rev-vdW-DF2 search for a saddle and its ends in our DFT code, with the learned potential PET-MAD choosing the steps (159 atoms): 11,623 s on 16 vCPUs (AMD EPYC).", "rev-vdW-DF2 relaxation of a slab in our DFT code (120 atoms): 102 s on 16 vCPUs (AMD EPYC).", "rev-vdW-DF2 single point on a slab in our DFT code, with a search for lower electronic states, 2 runs (120 atoms): 76 to 550 s each on 16 vCPUs (AMD EPYC, Intel Xeon).", "r²SCAN+rVV10 single point on a slab in our DFT code, with a search for lower electronic states, 2 runs (120 to 159 atoms): 217 to 941 s each on 16 vCPUs (AMD EPYC, Intel Xeon).", "optB88-vdW single point on a slab in our DFT code, with a search for lower electronic states, 2 runs (120 to 159 atoms): 125 to 211 s each on 16 vCPUs (AMD EPYC).", "RPBE single point on a slab in our DFT code, with a search for lower electronic states, 2 runs (120 to 159 atoms): 85 to 221 s each on 16 vCPUs (AMD EPYC, Intel Xeon).", "searches for saddles and their ends with a learned potential, and not DFT (159 atoms): 26 s on one shared H100.", "rev-vdW-DF2 single point on a slab in our DFT code, with a search for lower electronic states (159 atoms): 566 s on 32 vCPUs (AMD EPYC).", "rev-vdW-DF2 force constants of an adsorbate by finite differences in our DFT code, 7 runs (159 atoms): 1,277 to 6,363 s each on 16 vCPUs (AMD EPYC, Intel Xeon)."]}